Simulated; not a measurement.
{"formula": "C6H10BF4N3O2", "space_group": "P2_1", "property": "effective masses", "method": {"name": "r²SCAN+rVV10 without spin–orbit coupling or phonons, as the bare bands' conductivity masses, averaged over each edge's carriers at 300 K", "program": "The DFT code and BoltzTraP2 26.3.1"}, "notes": ["A carrier's mass is the harmonic mean over directions.", "The distance to the next band is the least at one k-point, among the states within 0.1 eV of the edge.", "Values are capped at 50 mₑ. A heavier mass is only rough, and the interpolation's noise can make it far too light.", "Coordinates of k are in the reciprocal axes of the conventional cell.", "The remaining notes are on the crystal's structure and ground state.", "In a crystal of molecules, the gap in r²SCAN+rVV10 was typically 35 to 45% narrower than by G₀W₀ in our tests."], "structure": {"cell": {"a": 4.881, "b": 8.984, "c": 9.878, "beta": 91.15}, "sites": [["C", "2a", 0.0709, 0, 0.4722], ["C", "2a", 0.2, 0.1314, 0.5475], ["C", "2a", 0.2597, 0.0861, 0.6945], ["C", "2a", 0.3704, 0.2101, 0.7779], ["C", "2a", 0.4027, 0.7179, 0.1397], ["C", "2a", 0.4003, 0.439, 0.8597], ["H", "2a", 0.0542, 0.2231, 0.5443], ["H", "2a", 0.0679, 0.045, 0.735], ["H", "2a", 0.0775, 0.3805, 0.7253], ["H", "2a", 0.2421, 0.9005, 0.0257], ["H", "2a", 0.2524, 0.6349, 0.112], ["H", "2a", 0.4158, 0.2094, 0.3819], ["H", "2a", 0.3606, 0.555, 0.8772], ["H", "2a", 0.4044, -0.0067, 0.6996], ["H", "2a", 0.3928, 0.6037, 0.5106], ["H", "2a", 0.479, 0.7815, 0.4714], ["B", "2a", 0.1152, 0.2541, 0.1619], ["O", "2a", 0.1705, 0.4699, 0.4954], ["O", "2a", 0.2086, 0.9297, 0.387], ["N", "2a", 0.2502, 0.3492, 0.781], ["N", "2a", 0.3906, 0.8608, 0.0902], ["N", "2a", 0.4525, 0.1853, 0.4823], ["F", "2a", 0.0389, 0.3898, 0.0996], ["F", "2a", 0.0451, 0.7273, 0.7254], ["F", "2a", 0.082, 0.1392, 0.0674], ["F", "2a", 0.3922, 0.2641, 0.2029]], "relaxed_in": "r²SCAN+rVV10", "starting_structure": "a measured one from the Crystallography Open Database"}, "values": {"electron_mass_mₑ": 19, "electron_masses_by_direction_mₑ": {"along a": 9.4, "along b": 31, "along c": "over 50"}, "electron_density_of_states_mass_mₑ": 18, "effective_density_of_conduction_states_at_300_K_per_cm3": 1.9e+21, "conduction_bottom_at": "zone-boundary point k = (0.5, 0, −0.5)", "distance_to_the_next_conduction_band_eV": 0.0, "hole_mass_mₑ": 5.1, "hole_masses_by_direction_mₑ": {"along b": 2.8, "at 9° from the normal to the ab plane": 6.4, "at 9° from a": 15}, "hole_density_of_states_mass_mₑ": 5.0, "effective_density_of_valence_states_at_300_K_per_cm3": 2.8e+20, "valence_top_at": "zone-boundary point k = (0.5, 0, −0.5)", "distance_to_the_next_valence_band_eV": 0.1}, "ground_state": {"method": "r²SCAN+rVV10", "program": "dft", "energy_above_hull_meV_per_atom": 120, "magnetic_order": "none"}, "notes_on_the_results": {"notes": ["Electrons, whose edge lies at the zone-boundary point k = (0.5, 0, −0.5): 9.39 mₑ along a, 31.1 along b and 60 along c, with a harmonic mean of 19.3. Their density-of-states mass, with all bands and valleys, is 17.7 mₑ. At the edge's own wavevector, the next band lies 0.02 eV higher. Among the states within 0.1 eV of the edge, that vertical distance falls to zero.", "The remaining notes are on the crystal's structure and ground state.", "Its volume ends 7% smaller than in the measured structure from which it began. The calculation leaves out thermal and zero-point expansion."], "on_the_method": {"known_error": "We have no test on crystals of molecules or on bands as narrow as its electrons' and holes', whose masses depend strongly on the functional, and whose real carriers often hop as small polarons."}}, "run_times": {"this_property": ["r²SCAN+rVV10 single point with band energies, 5 runs (52 atoms, 24 k-points): from 13 s (bands at 44 k-points) to 71 s (bands at 320 k-points) on 16 vCPUs (AMD EPYC), summing to 3.6 min.", "BoltzTraP2, band interpolation and Boltzmann transport (52 atoms, 7 bands, 386 irreducible k-points): 5 s on 4 vCPUs (AMD EPYC).", "Together these used 58 vCPU-minutes."]}}